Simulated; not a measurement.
{"formula": "LiCl", "space_group": "Fm-3m", "property": "the elastic constants, and the bulk, shear and Young's moduli", "method": {"name": "small strains, starting from the crystal as relaxed in revPBE+D3", "program": "our DFT code", "run_in": "revPBE+D3", "as_run": ["Our DFT code strained the relaxed crystal, in revPBE+D3."], "in_general": "The cell is strained slightly along each independent direction, its atoms are relaxed, and the elastic constants are read from the stresses, in the ground state's own method and magnetic order. The moduli are Hill's means for a dense polycrystal at 0 K. They say how a perfect crystal gives at first, and nothing of when it yields or breaks. Our DFT code, VASP or ABINIT gives the forces and stresses, and our own scripts fit the constants to them. Outside our DFT code they also relax the atoms, and they correct VASP's stress for its cutoff."}, "notes": ["Our DFT code strained the relaxed crystal, in revPBE+D3."], "structure": {"cell": {"a": 5.007}, "sites": [["Li", "4a", 0, 0, 0], ["Cl", "4b", 0.5, 0.5, 0.5]], "relaxed_in": "revPBE+D3", "starting_structure": "a measured one from the Crystallography Open Database"}, "values": {"bulk_modulus_in_GPa": 38, "shear_modulus_in_GPa": 29, "Young's_modulus_in_GPa": 69}, "notes_on_the_results": {"notes": ["Elastic constants in GPa (atoms relaxed under strains of about 1%): C₁₁ = 75.3, C₁₂ = 19.8, C₄₄ = 29.1.", "A polycrystal, by Hill's mean: bulk modulus 38.3 GPa, shear modulus 28.5 GPa, Young's modulus 68.6 GPa, Poisson's ratio 0.20."]}, "run_times": {"this_calculation": ["Our DFT code, revPBE+D3 relaxation in a fixed cell for the elastic constants, 2 runs (2 atoms, 8×8×8 k-mesh, 1 step): 1 to 3 s each on 4 vCPUs (Intel Xeon)."]}}